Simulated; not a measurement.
{"formula": "Nb6InBi", "space_group": "Pm-3", "property": "relaxed structure and formation energy", "method": {"name": "r²SCAN", "program": "our DFT code", "known_error": "On alloys and other crystals with few anions or none in our tests, it missed measured formation enthalpies by 0.05 eV per atom and volumes by 1.5% on average. Its competing phases and elements may have used any of our builds. Put on one zero, their energies agreed within 0.13 meV per atom in nine of ten, but about one magnetic run in fifty ended in another state."}, "notes": ["A learned potential took the relaxation's first steps, and DFT finished it. No distortion of lower symmetry was looked for, except any that an order of spins or orbitals brings, so the crystal may be unstable against one.", "The values with spin–orbit coupling rest on a further run, with no atom moved and the spins started along c. All the others leave it out. In our tests on six compounds, our DFT code and VASP differed by 0.01 eV per atom on average in the coupling's effect on the formation energy.", "The hull is built from a list of measured and predicted phases of these elements, in the same method. Most of those were relaxed by a learned potential and then loosely by DFT, which in a few left the potential's cell as it was.", "In our tests the cohesive energies of 22 transition metals missed by 0.4 eV per atom on average, and a compound carries its elements' errors in proportion.", "Without spin–orbit coupling, which lowers free atoms of Tl, Pb, Bi and Po, the cohesive energy is too high.", "The states at the Fermi level are averaged over about 0.1 eV.", "The formation energy is relative to bcc Nb, tetragonal In and rhombohedral Bi.", "Our list of phases has no other structure of this formula, so none was compared."], "caution": "Some of these results are doubtful; see the notes after them.", "values": {"formation_energy_eV_per_atom": -0.044, "energy_above_hull_meV_per_atom": 22, "cohesive_energy_eV_per_atom": 5.45, "band_gap_eV": 0.0, "states_at_fermi_level_per_eV_per_atom": 1.42, "unenhanced_sommerfeld_coefficient_mJ_per_K2_per_mol_of_atoms": 3.35, "density_g_per_cm3": 9.64, "volume_Å3_per_atom": 18.98, "magnetic_order": "ferromagnetic", "kind_of_order_is_decided_in_this_method": false, "net_moment_μB_per_formula_unit": 0.64, "formation_energy_with_spin_orbit_eV_per_atom": -0.028, "band_gap_with_spin_orbit_eV": 0.0, "states_at_fermi_level_with_spin_orbit_per_eV_per_atom": 1.42, "dimensions_of_bonding": 3, "is_polar": false, "nearest_neighbours_Å": {"Nb–Nb": 2.66, "Nb–Bi": 2.98, "Nb–In": 2.98}, "neighbours": {"Nb": "10 Nb (1 at 2.66, 1 at 2.67 and 8 at 3.27 Å), 2 In at 2.98 Å and 2 Bi at 2.98 Å", "In": "12 Nb at 2.98 Å [icosahedron]", "Bi": "12 Nb at 2.98 Å [icosahedron]"}, "lowest_mixture_of_other_formulas": [{"formula": "Nb3Bi", "space_group": "Pm-3n", "share_of_atoms": 0.5, "formation_energy_eV_per_atom": -0.047, "structure_is_from": "the Materials Project"}, {"formula": "Nb3In", "space_group": "P4/mmm", "share_of_atoms": 0.5, "formation_energy_eV_per_atom": -0.085, "structure_is_from": "Alexandria"}], "energy_above_that_mixture_meV_per_atom": 22}, "structure": {"cell": {"a": 5.335}, "sites": [["Nb", "6f", 0.2496, 0, 0.5], ["In", "1a", 0, 0, 0], ["Bi", "1b", 0.5, 0.5, 0.5]], "relaxed_in": "r²SCAN", "before_relaxation": {"source": "a calculated one, made by putting other elements into a structure from the Materials Project or the Crystallography Open Database and relaxing it with the learned potential PET-OMat", "space_group": "Pm-3", "cell": {"a": 5.362}, "sites": [["Nb", "6f", 0.2465, 0, 0.5], ["In", "1a", 0, 0, 0], ["Bi", "1b", 0.5, 0.5, 0.5]]}}, "notes_on_the_results": {"notes": ["The magnetic order is undecided, since the lowest states are too close to rank with confidence. DFT often gives a metal weak moments that the real one lacks, so this one's may not be real."]}, "run_times": {"relaxation_and_ground_state": ["The learned potential PET-MAD, first guess at the structure, which DFT may not use (8 atoms): 14 s on 4 vCPUs (AMD EPYC).", "Our DFT code, r²SCAN single point, 8 runs (8 atoms): from 6 s (250 k-points, light settings) to 23 s (9×9×9 k-mesh, spin-polarised) on 4 vCPUs (AMD EPYC), summing to 1.8 min.", "Our DFT code, r²SCAN single point, 3 runs (16 atoms, spin-polarised, light settings): from 8 s (5×5×5 k-mesh) to 16 s (128 k-points) on 16 vCPUs (AMD EPYC), summing to 32 s.", "Our DFT code, r²SCAN relaxation, 3 runs (8 atoms): from 7 s (9×9×9 k-mesh, 5 steps) to 11 s (250 k-points, spin-polarised, 4 steps) on 16 vCPUs (AMD EPYC), summing to 27 s.", "Our DFT code, r²SCAN single point with band energies (8 atoms, 9×9×9 k-mesh, bands at 98 k-points, spin-polarised): 12 s on 16 vCPUs (AMD EPYC).", "Our DFT code, r²SCAN single point with density of states (8 atoms, 128 k-points, 1,024-point k-mesh for the density of states, spin-polarised): 24 s on 4 vCPUs (AMD EPYC).", "Our DFT code, r²SCAN+SOC single point with density of states (8 atoms, 128 k-points, 1,024-point k-mesh for the density of states): 34 s on 16 vCPUs (AMD EPYC).", "Together these used 38 vCPU-minutes."]}}